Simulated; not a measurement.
{"formula": "Sc5Si3", "space_group": "P6_3/mcm", "property": "a calculation that gave no result", "of": {"calculation": "a core-hole calculation", "settings": {"element": "Si", "functional": "hse06"}}, "method": {"name": "a core-hole calculation in HSE06, for the crystal as relaxed in r²SCAN", "program": "dft"}, "caution": "The crystal's structure or ground state is in some doubt; see the notes after the results.", "structure": {"cell": {"a": 7.889, "c": 5.833}, "sites": [["Sc", "4d", "1/3", "2/3", 0], ["Sc", "6g", 0.2421, 0, 0.25], ["Si", "6g", 0.6058, 0, 0.25]], "relaxed_in": "r²SCAN", "starting_structure": "a calculated one from the Materials Project"}, "ground_state": {"method": "r²SCAN", "program": "dft", "energy_above_hull_meV_per_atom": 0, "magnetic_order": "none"}, "notes_on_the_results": {"notes": ["The DFT code gave no binding energy, since with the hole the supercell's moments or occupations changed by more than it allows for a hole.", "The remaining notes are on the crystal's structure and ground state.", "Learned potentials relaxed some other structures of this formula and put them higher, and DFT didn't calculate them, so one may still be lower."]}, "run_times": {"this_calculation": ["HSE06 single point (16 atoms, 96 k-points): 6.2 min on 16 vCPUs (AMD EPYC).", "HSE06 ΔSCF core-level binding energy from a ground state and a spin-polarised core-hole run, with its final state rejected (64 atoms, 24 k-points): 2.8 h on 32 vCPUs (Intel Xeon).", "Together these used 91 vCPU-hours."]}}